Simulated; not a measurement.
{"formula": "Pt(NH3)2(OH)Cl·H2O", "space_group": "P2_1/c", "property": "relaxed structure and formation energy", "method": {"name": "r²SCAN+rVV10", "program": "dft", "known_error": "On molecular and organic crystals with hydrogen in our tests, none with a Hubbard U, it put 14 formation energies 0.1 eV per atom below their measured enthalpies, and made volumes 5% too small, on average. Its competing phases and elements may have used any of our builds. Put on one zero, their energies agreed within 0.13 meV per atom in nine of ten, but about one magnetic run in fifty ended in another state."}, "notes": ["The values with spin–orbit coupling rest on a further run, with no atom moved. All the others leave it out.", "The hull is built from a list of measured and predicted phases of these elements, in the same method. Most of those were relaxed by a learned potential and then loosely by DFT, which in a few left the potential's cell as it was.", "In our tests the cohesive energies of 22 transition metals missed by 0.4 eV per atom on average, and a compound carries its elements' errors in proportion.", "The formation energy leaves out zero-point energy, which matters with so much hydrogen, and in our tests those of compounds rich in N–H bonds lay 0.06 to 0.19 eV per atom below their measured enthalpies.", "The cohesive energy is relative to free atoms, and not to free molecules.", "A label such as N1 counts that element's sites, in the structure's order.", "Our list of phases has no other structure of this formula, so none was compared.", "In a crystal of molecules, the gap in r²SCAN+rVV10 was typically 35 to 45% narrower than by G₀W₀ in our tests.", "With spin–orbit coupling a gap in r²SCAN+rVV10 is usually too narrow, so it needn't be nearer the real one than the gap without."], "values": {"formation_energy_eV_per_atom": -0.683, "energy_above_hull_meV_per_atom": 62, "cohesive_energy_eV_per_atom": 3.6, "band_gap_eV": 3.26, "gap_is_direct": true, "least_direct_gap_eV": 3.26, "density_g_per_cm3": 3.48, "volume_Å3_per_atom": 9.54, "magnetic_order": "none", "formation_energy_with_spin_orbit_eV_per_atom": -0.679, "band_gap_with_spin_orbit_eV": 3.13, "least_direct_gap_with_spin_orbit_eV": 3.13, "dimensions_of_bonding": 0, "is_polar": false, "nearest_neighbours_Å": {"H–O": 0.98, "N–H": 1.02, "Pt–O": 2.01, "Pt–Cl": 2.31}, "neighbours": {"N1 and N2": "3 H at 1.02 Å and 1 Pt at 2.04 to 2.05 Å", "H1 and H9": "1 O at 0.98 to 0.99 Å, facing 1 O at 1.75 to 1.79 Å (O–H···O 171 to 172°)", "H2": "1 N at 1.02 Å, facing 1 Cl at 2.76 Å (N–H···Cl 116°)", "H3 and H7": "1 N at 1.02 Å, facing 1 O at 2.03 to 2.20 Å (N–H···O 155 to 162°)", "H4 and H8": "1 N at 1.02 Å, facing 1 Cl at 2.33 to 2.43 Å (N–H···Cl 145 to 160°)", "H5": "1 N at 1.02 Å, facing 1 O at 2.57 Å (N–H···O 122°)", "H6": "1 O at 1.01 Å, facing 1 O at 1.60 Å (O–H···O 175°)", "Pt": "1 O at 2.01 Å, 2 N at 2.04 and 2.05 Å and 1 Cl at 2.31 Å [PtON₂Cl square]", "O1": "1 H at 0.99 Å and 1 Pt at 2.01 Å", "O2": "2 H at 0.98 and 1.01 Å (105° apart)", "Cl": "1 Pt at 2.31 Å"}, "lowest_mixture_of_other_formulas": [{"formula": "H2O", "space_group": "R-3", "share_of_atoms": 0.4, "formation_energy_eV_per_atom": -1.067, "structure_is_from": "the Materials Project"}, {"formula": "NH4Cl", "space_group": "P-43m", "share_of_atoms": 0.35, "formation_energy_eV_per_atom": -0.706, "structure_is_from": "the Materials Project"}, {"formula": "Pt(NH3)4Cl2·4NH3", "space_group": "P2_1/c", "share_of_atoms": 0.146, "formation_energy_eV_per_atom": -0.471, "structure_is_from": "the Materials Project"}, {"formula": "Pt", "share_of_atoms": 0.062}, {"formula": "N2", "space_group": "P4_2/mnm", "share_of_atoms": 0.042, "formation_energy_eV_per_atom": -0.047, "structure_is_from": "the Materials Project"}], "energy_above_that_mixture_meV_per_atom": 62}, "structure": {"cell": {"a": 7.733, "b": 4.176, "c": 18.868, "beta": 110.03}, "sites": [["N", "4e", 0.1232, 0.1985, 0.1093], ["N", "4e", 0.3031, 0.2419, 0.3766], ["H", "4e", 0.0072, 0.7692, 0.2383], ["H", "4e", 0.0779, -0.0231, 0.0877], ["H", "4e", 0.2221, 0.1602, 0.1606], ["H", "4e", 0.1837, 0.197, 0.5746], ["H", "4e", 0.2596, 0.0308, 0.8591], ["H", "4e", 0.2659, 0.7559, 0.24], ["H", "4e", 0.3572, 0.1405, 0.3394], ["H", "4e", 0.4056, 0.2588, 0.4278], ["H", "4e", 0.4768, 0.6972, 0.2557], ["Pt", "4e", 0.0902, 0.5296, 0.8844], ["O", "4e", 0.0683, 0.5933, 0.221], ["O", "4e", 0.3896, 0.6342, 0.7562], ["Cl", "4e", 0.2671, 0.6936, 0.0041]], "relaxed_in": "r²SCAN+rVV10", "before_relaxation": {"source": "a calculated one from the Materials Project", "space_group": "P2_1/c", "cell": {"a": 8.028, "b": 4.393, "c": 19.301, "beta": 112.41}, "sites": [["N", "4e", 0.1261, 0.1921, 0.1117], ["N", "4e", 0.2906, 0.215, 0.3783], ["H", "4e", 0.0194, 0.7327, 0.2404], ["H", "4e", 0.0823, 0.0112, 0.0754], ["H", "4e", 0.2012, 0.0993, 0.163], ["H", "4e", 0.2094, 0.1799, 0.5939], ["H", "4e", 0.2515, 0.0605, 0.8691], ["H", "4e", 0.2821, 0.7257, 0.2434], ["H", "4e", 0.33, 0.1431, 0.3362], ["H", "4e", 0.4017, 0.2029, 0.4278], ["H", "4e", 0.486, 0.6614, 0.2559], ["Pt", "4e", 0.0833, 0.547, 0.8842], ["O", "4e", 0.0801, 0.5701, 0.223], ["O", "4e", 0.4024, 0.6709, 0.7559], ["Cl", "4e", 0.263, 0.695, 0.0053]]}}, "notes_on_the_results": {"notes": ["DFT reaches this structure both by itself and after a learned potential has taken the relaxation's first steps. No distortion of lower symmetry was looked for, except any that an order of spins or orbitals brings, so the crystal may be unstable against one.", "The strongest bonds, judged by their lengths, form separate PtON₂H₇Cl and H₂O groups, and the shortest contact between those is H–O at 1.60 Å. Between atoms other than H it is O–O at 2.60 Å.", "The formation energy is relative to N₂ molecules, H₂ molecules, fcc Pt, O₂ molecules and Cl₂ molecules.", "The relaxed crystal is itself among the listed phases, one from the Materials Project, and the Materials Project or the COD lists a sample in its space group.", "No moments survive from a start with parallel spins.", "The band gap is direct, at a point near k = (0.22, 0.21, −0.39). The valence bands are as high at a point near k = (0, 0.21, 0), to within 0.01 eV. The conduction bands are as low at a point near k = (0.28, 0.23, −0.69), to within 0.01 eV. Here k is in the reciprocal axes of the conventional cell."]}, "run_times": {"relaxation_and_ground_state": ["The learned potential PET-MAD, first guess at the structure, which DFT may not use (60 atoms): 31 s on 4 vCPUs (AMD EPYC).", "r²SCAN+rVV10 single point, 3 runs (60 atoms): from 5 s (15 k-points) to 28 s (18 k-points, spin-polarised) on 16 vCPUs, summing to 54 s.", "r²SCAN+rVV10 relaxation, 4 runs (60 atoms): from 16 s (15 k-points, 3 steps) to 31 s (80 k-points, 2 steps) on 16 vCPUs (Intel Xeon), summing to 99 s.", "r²SCAN+rVV10 single point with band energies, 2 runs (60 atoms, 16 k-points): 36 s (bands at 45 k-points) and 60 s (bands at 65 k-points) on 16 vCPUs (Intel Xeon).", "r²SCAN+rVV10+SOC single point with band energies, 2 runs (60 atoms, 15 k-points): 25 s (with a search for the band edges over many further k-points) and 52 s (bands at 15 k-points) on 16 vCPUs (Intel Xeon).", "Together these used 89 vCPU-minutes."]}}